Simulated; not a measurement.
{"formula": "AcCr(PO4)2", "space_group": "P-3", "property": "band gap", "method": {"name": "HSE06, without phonons or spin–orbit coupling, but for the values that name the coupling", "program": "dft", "known_error": "In our tests on 44 magnetic insulators of 3d metals, HSE06 missed the measured gap, mostly an edge of absorption, by 0.7 eV on average, and was usually too wide."}, "notes": ["The least direct gap is taken within one spin.", "HSE06's band edges were sought on its k-mesh, at points where the ground state's bands lie at or near their edges, and where its own levels pointed to a narrower gap. So a place that symmetry doesn't fix is usually taken from those bands, and is only rough.", "Excitations within a partly filled d shell can absorb light far below this gap.", "That is with the moments along c, and is only an estimate, since a magnet's band edges may be other states in the two methods.", "Coordinates of k are in the reciprocal axes of the conventional cell.", "The remaining notes are on the crystal's structure and ground state.", "r²SCAN+U can choose the wrong magnetic order, or give one to a crystal that really has none."], "caution": "The crystal's structure or ground state is in some doubt; see the notes after the results.", "structure": {"cell": {"a": 4.909, "c": 7.107}, "sites": [["Cr", "1a", 0, 0, 0], ["Ac", "1b", 0, 0, 0.5], ["P", "2d", "1/3", "2/3", 0.2375], ["O", "2d", "1/3", "2/3", 0.4545], ["O", "6g", 0.0735, 0.3391, 0.1759]], "relaxed_in": "r²SCAN+U (U = 1 eV on Cr)", "starting_structure": "a calculated one from the Alexandria database"}, "values": {"band_gap_eV": 5.38, "gap_type": "indirect", "valence_top_at": "L", "conduction_bottom_at": "near k = (0.34, −0.28, 0.37)", "least_direct_gap_eV": 5.44, "least_direct_gap_at": "L", "band_gap_with_spin_orbit_eV": 5.38, "sizes_of_the_largest_moments_within_atomic_spheres_μB": {"Cr": 2.45}}, "ground_state": {"method": "r²SCAN+U", "program": "dft", "energy_above_hull_meV_per_atom": 0, "band_gap_eV": 3.8, "band_gap_with_spin_orbit_eV": 3.79, "magnetic_order": "ferromagnetic", "kind_of_order_is_decided_in_this_method": false}, "notes_on_the_results": {"notes": ["Both edges belong to the majority spin.", "Spin–orbit coupling doesn't change the gap in r²SCAN+U on this structure, and so is taken not to change HSE06's.", "The remaining notes are on the crystal's structure and ground state.", "The magnetic order is undecided, since the lowest states are too close to rank with confidence.", "The gap depends on the order: in r²SCAN+U and on the same k-points, another state, with opposed spins and no net moment, has a gap that is 0.12 eV wider."]}, "run_times": {"this_property": ["HSE06 single point with band energies (12 atoms, 36 k-points, bands at 4 k-points, spin-polarised): 37 s on 16 vCPUs (Intel Xeon)."]}}